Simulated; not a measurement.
{"material": "rutile TiO₂ with 2 Al for Ti and 1 O vacancy in 16 formula units, in the lowest arrangement found, as a (101) film strained 50% of the way to the lattice of RuO₂", "wanted": "its permittivity, soft modes and gap, as a capacitor's dielectric", "series": ["rutile TiO₂ with 2 Al for Ti and 1 O vacancy in 16 formula units, in the lowest arrangement found, as a (hkl) film strained 50% of the way to the lattice of RuO₂: the film's plane changes", "rutile TiO₂ with 2 Al for Ti and 1 O vacancy in 16 formula units, in the lowest arrangement found, as a (101) film strained 50% of the way to the lattice of an electrode: the electrode changes", "rutile TiO₂ with 2 Al for Ti and 1 O vacancy in 16 formula units, in the lowest arrangement found, as a (101) film strained towards the lattice of RuO₂: the share of the misfit changes", "rutile TiO₂ with n times 2 Al for Ti and 1 O vacancy, in the lowest arrangement found, as a (101) film strained 50% of the way to the lattice of RuO₂: the share changes"], "method": "Plane-wave PAW DFT in VASP 6.6.1 (a patched build, r10), at 0 K and without spin, in a neutral periodic cell, Ti₁₄Al₂O₃₁. It has a cutoff of 600 eV, mostly the GW potentials, a correction for Pulay stress, and 8 k-points, moved a quarter of a step off Γ. The learned potential PET-MAD relaxed all 44 distinct arrangements of the added and missing atoms, and the film keeps the stress-free cell's. It then searched for distortions from 33 shaken starts, and PBEsol relaxed its lowest 2 minima and went on from the lowest. The arrangements had two searches, of which the second and longer favoured symmetric ones, and replaced the first only if PBEsol put it 3 meV per formula unit lower. Each functional relaxed the atoms and the lattice itself, and went on downhill wherever a vibration at Γ was unstable, alone or with a strain, whose stiffness was taken from the learned potential. So only distortions with this cell's period were tried. The film is a bulk cell with no surfaces, which can stretch and shear out of its plane. Its strain is counted from the stress-free cell's lattice in the same functional, with the shear that its dopants' order gives it, and is positive in tension. The electrode gives only its lattice, which is relaxed in that functional without spin. The misfit is between the two crystals' lattices, each averaged to its ideal phase's symmetry. Force constants are by central differences: along all 138 directions in PBEsol, and along the soft and polar ones (17 in r²SCAN+rVV10 and 17 in the LDA) in the others, with PBEsol's between the rest. Optical permittivities and Born charges are by perturbation theory, which VASP doesn't have for meta-GGAs. So each permittivity that is labelled r²SCAN+rVV10 has that functional's structure and forces, but PBEsol's optical part and Born charges on that structure. For fields of 1 MV/cm, the atoms are relaxed at fixed strain under the field's forces on their zero-field Born charges, with the symmetry that the field leaves. Gaps are on a finer mesh through Γ. A hybrid's is for the r²SCAN+rVV10 structure, as PBEsol's gap there plus the hybrid's change from it on a coarse mesh. The dielectric-dependent hybrid is PBE0 with its share of exact exchange set to 1 over PBEsol's mean optical permittivity there.", "definitions": "Permittivities are relative and at fixed strain, for one domain with classical ions at 0 K, and have no part from moving walls, hopping defects or carriers. a, b and c are the conventional axes of the ideal rutile structure, as this cell deforms them. Where it shears them, values along a, b and c are along the three perpendicular directions that lie nearest to them. A mean is a third of the trace. A numerical range is for every force constant being 0.1 eV/Å² stiffer or softer, and a permittivity is given as over a value where a direction that carries a dipole is too flat to resolve. The permittivity between two fields is the change in electric displacement over the change in field, each applied to the relaxed cell. An axis's soft mode is the lowest transverse vibration that gives at least a tenth of the ions' permittivity along it, or else the one that gives most. Where several give about a tenth, a slight change in the forces can change which that is. Even with no strain, a film's plane can split equal vibrations, and so their share. A negative frequency is an imaginary one. A polar distortion is one that allows a polarisation which the ions on their ideal sites wouldn't, and may be only a dopant's off-centring. Shifts are from the nearest ideal sites, less the anions' mean shift. Their polarisation has no part from the electrons, and includes that of the atoms that move around a dopant or vacancy, which isn't ferroelectricity. Space groups hold within 0.012 Å, and coordinations are Hoppe's effective ones. A cell's framework is the bonds of the cations on Ti's sites, up to 1.3 times each one's mean length. The cell counts as its phase while it keeps most of the ideal framework's bonds, gains few others, and keeps roughly its shape, so it may be tilted, distorted, or rebuilt around a dopant.", "known_errors": ["Against measurements, where the first method is judged by marks that were set beforehand. In these checks alone, a cell with any polar distortion counts as having a 1/ε of 0, since none of the measured crystals is ferroelectric.", "1/ε of rutile, anatase, SnO₂ and GeO₂ at room temperature, in r²SCAN+rVV10, PBEsol and the LDA: 7 values are off by a mean 27%, 31% and 21%, or with signs −23%, −31% and −19% (mark 20%). That misses.", "1/ε of rutile, titanates and BaZrO₃ under 50 K, in r²SCAN+rVV10, PBEsol and the LDA: 6 values are off by a mean 32%, 49% and 31%, or with signs −27%, −49% and −2.7% (mark 20%). That misses.", "1/ε between undoped oxides or their axes, in r²SCAN+rVV10, PBEsol and the LDA: 20 changes are off by 23%, 24% and 26% of their mean size (mark 50%); the sign is right in 20, 20 and 20 of 20 (mark 80%). That passes. Scored again afterwards, with each polar cell's own permittivity: 20 changes are off by 24%, 26% and 26% of their mean size; the sign is right in 20, 19 and 20 of 20.", "1/ε with doping or alloying, in rutile, perovskites and MgO, where Al in rutile has only a sign, in r²SCAN+rVV10, PBEsol and the LDA: 7 changes are off by 132%, 122% and 136% of their mean size (mark 50%); the sign is right in 8, 5 and 7 of 10 (mark 80%). That misses. Scored again afterwards, with each polar cell's own permittivity: 7 changes are off by 62%, 72% and 63% of their mean size; the sign is right in 8, 6 and 7 of 10.", "Anatase's soft mode under strain, with no measurement on strained rutile, in r²SCAN+rVV10, PBEsol and the LDA: 3 changes are off by 113%, 121% and 62% of their mean size (mark 50%); the sign is right in 3, 3 and 3 of 3 (mark 100%). That misses.", "SrTiO₃'s permittivity between ±1 MV/cm at room temperature, from a fit that is probably extrapolated, and which of two directions in rutile a field lowers more, in r²SCAN+rVV10, PBEsol and the LDA: 1 value is off by 39%, 54% and 17%, or with signs 39%, 54% and 17% (mark 30%); the sign is right in 1, 1 and 1 of 1 (mark 100%). That misses.", "Undoped oxides' soft modes at room temperature, in r²SCAN+rVV10, PBEsol and the LDA: 11 values are off by a mean 17%, 27% and 15%, or with signs −14%, −27% and −9% (mark 15%). That misses.", "Lattice constants from rutile to RuO₂, IrO₂ and SnO₂, in r²SCAN+rVV10, PBEsol and the LDA: 6 changes are off by 10%, 17% and 16% of their mean size (mark 20%); the sign is right in 6, 6 and 6 of 6 (mark 100%). That passes.", "Undoped oxides' lattice constants at room temperature, in r²SCAN+rVV10, PBEsol and the LDA: 12 values are off by a mean 0.2%, 0.3% and 1.2%, or with signs −0.2%, −0.3% and −1.2% (mark 0.5%). That passes.", "Undoped oxides' optical permittivity, which for the first method is PBEsol's on its structure, in r²SCAN+rVV10, PBEsol and the LDA: 7 values are off by a mean 15%, 16% and 15%, or with signs 15%, 16% and 15% (mark 10%). That misses.", "Undoped oxides' gaps, mostly optical ones, in HSE06, the dielectric-dependent hybrid, r²SCAN+rVV10, PBEsol and the LDA: 18 values are off by a mean 8%, 6%, 29%, 42% and 40%, or with signs −2.6%, 3.0%, −29%, −42% and −40% (mark 10%); 11 changes are off by 38%, 20%, 38%, 48% and 43% of their mean size (mark 50%); the sign is right in 10, 11, 10, 9 and 10 of 11 (mark 80%). That passes.", "Undoped rutile TiO₂ is much too soft here. Its permittivity in r²SCAN+rVV10 is about 270 along a and 440 along c, against a measured 90 and 167 at room temperature, and 115 and 251 at 4 K (Samara and Peercy). So it probably turns polar too readily with strain or dopants. In PBEsol even the stress-free crystal distorts, by its vibration at (½, ½, ¼), which the real one doesn't.", "A ferroelectric cell's permittivity is that of one frozen domain. So a dopant or strain that makes it more polar can lower it here, and yet raise it at room temperature, by bringing the Curie point nearer. No such permittivity has a check against measurements.", "A finer k-mesh moved a soft mode's force constant by up to 0.1 eV/Å² in rutile, anatase and SrTiO₃, which is about 3% of a permittivity of 100, and 30% of one of 1,000. Equivalent axes can differ by as much. Four cases were repeated whole on finer meshes, which moved their gaps by under 1%.", "In the first 63 repeats in Quantum ESPRESSO, with other potentials, PBEsol's 1/ε differed by a median 3%. Soft crystals differed more: KTaO₃'s permittivity was about 330 here and 2,500 there, and BaO's 109 and 75.", "A doped cell is one arrangement, and not an average over them. So the arrangement, and the cell's shape, can decide the sign of a change, and of a trend with the share.", "The learned potential slightly favours polar forms. Of the first 135 cells that were searched again from another seed, two ended lower, by 1 and 4 meV per formula unit. "], "doubts": ["Some of these results are doubtful; see the notes after them."], "static_permittivity_normal_to_the_film": {"r²SCAN+rVV10": 412, "PBEsol": 371, "LDA": 269}, "static_permittivity_along_a_b_c": {"r²SCAN+rVV10": [88.1, 81.6, 530], "PBEsol": [108, 98.4, 480], "LDA": [76.8, 70.9, 338]}, "mean_static_permittivity": {"r²SCAN+rVV10": 233, "PBEsol": 229, "LDA": 162}, "principal_static_permittivities": {"r²SCAN+rVV10": [60.7, 108, 530], "PBEsol": [68.9, 137, 480], "LDA": [58.2, 89.2, 338]}, "optical_permittivity_along_a_b_c": {"PBEsol on the r²SCAN+rVV10 structure": [6.3, 6.21, 7.67], "PBEsol": [6.26, 6.17, 7.61], "LDA": [6.34, 6.26, 7.71]}, "normal to the film": {"static_permittivity's_numerical_range": {"r²SCAN+rVV10": [333, 560], "PBEsol": [312, 464], "LDA": [239, 311]}, "permittivity_between_fields_of_±1_MV_per_cm": {"r²SCAN+rVV10": 181, "PBEsol": 229, "LDA": 168}, "polarisation_gained_in_each_field_uC_per_cm2": {"r²SCAN+rVV10": [16.71, 15.09], "PBEsol": [27.97, 12.41], "LDA": [15.02, 14.6]}, "energy_stored_in_each_field_J_per_cm3": {"r²SCAN+rVV10": [6.34, 5.75], "PBEsol": [5.21, 4.98], "LDA": [6.23, 6.07]}}, "soft_mode_along_a_b_c_per_cm": {"r²SCAN+rVV10": [85, 85, 46], "PBEsol": [75, 75, 53], "LDA": [88, 88, 62]}, "its_share_of_the_ions'_permittivity": {"r²SCAN+rVV10": [0.41, 0.38, 0.72], "PBEsol": [0.49, 0.44, 0.77], "LDA": [0.32, 0.28, 0.61]}, "the_cell's_lowest_and_highest_optical_vibration_per_cm": {"PBEsol": [53, 888]}, "gap_eV": {"r²SCAN+rVV10": 2.32, "PBEsol": 1.99, "LDA": 1.94, "HSE06": 3.52, "dielectric-dependent hybrid": 3.32}, "dielectric-dependent_hybrid's_share_of_exact_exchange": 0.149, "space_group": {"r²SCAN+rVV10": "P1, whose arrangement is itself polar", "PBEsol": "P1, whose arrangement is itself polar", "LDA": "P1, whose arrangement is itself polar"}, "a_b_c_A": {"r²SCAN+rVV10": [4.582, 4.517, 2.946], "PBEsol": [4.591, 4.523, 2.939], "LDA": [4.55, 4.483, 2.918]}, "angles_deg": {"r²SCAN+rVV10": [90.0, 89.7, 88.9], "PBEsol": [90.0, 89.6, 88.9], "LDA": [90.0, 89.7, 89.0]}, "volume_per_formula_unit_A3": {"r²SCAN+rVV10": 30.49, "PBEsol": 30.51, "LDA": 29.76}, "mean_polar_shift_of_Ti_along_a_b_c_A": {"r²SCAN+rVV10": [0.034, 0.033, -0.001], "PBEsol": [0.034, 0.034, -0.024], "LDA": [0.034, 0.033, 0.0]}, "polarisation_of_the_ions'_shifts_by_formal_charges_uC_per_cm2": {"r²SCAN+rVV10": 7.7, "PBEsol": 8.9, "LDA": 7.8}, "as_a_film": {"normal_along_a_b_c": [0.54, 0.0, 0.84], "electrode's_a_c_A": {"r²SCAN+rVV10": [4.466, 3.106], "PBEsol": [4.466, 3.094], "LDA": [4.43, 3.077]}, "strain_of_a_c_that_sets_the_plane_percent": {"r²SCAN+rVV10": [-1.12, 2.81], "PBEsol": [-1.24, 2.74], "LDA": [-1.17, 2.83]}, "mean_stress_in_the_plane_GPa": {"r²SCAN+rVV10": -1.7, "PBEsol": -1.9, "LDA": -1.8}, "energy_over_the_stress-free_cell_meV_per_formula_unit": {"r²SCAN+rVV10": 2.2, "PBEsol": 2.9, "LDA": 2.3}}, "what_explains_them_in_r²SCAN+rVV10": {"by_element": {"Al": {"mean_bond_A": 1.898, "shortest_bond_A": 1.863, "coordination": 6.0, "largest_shift_A": 0.07, "mean_PBEsol_born_charge_along_a_b_c_e": [3.94, 3.9, 3.46]}, "Ti": {"mean_bond_A": 1.933, "shortest_bond_A": 1.754, "coordination": 5.6, "largest_shift_A": 0.39, "mean_PBEsol_born_charge_along_a_b_c_e": [5.58, 5.48, 7.11]}, "O": {"largest_shift_A": 0.18, "mean_PBEsol_born_charge_along_a_b_c_e": [-2.78, -2.72, -3.44]}}, "framework's_bonds": {"ideal": 93, "lost": 0, "new": 0}, "cations_on_the_sites_beside_each_anion_vacancy": ["Ti Ti Ti"], "valence_edge": {"over_the_mean_potential_at_the_oxygen_cores_eV": 122.75, "elements'_shares": {"O": 0.98}}, "conduction_edge": {"over_the_mean_potential_at_the_oxygen_cores_eV": 125.07, "elements'_shares": {"Ti": 0.95, "O": 0.05}}}, "changes": {"from": "rutile TiO₂ with 2 Al for Ti and 1 O vacancy in 16 formula units, in the lowest arrangement found, as a (101) film at 0% biaxial strain", "1000 over the static permittivity normal to the film": {"r²SCAN+rVV10": 0.9, "PBEsol": -1.3, "LDA": 0.7, "methods_agree_on_the_sign": "no"}, "1000 over the mean static permittivity": {"r²SCAN+rVV10": 1.6, "PBEsol": -1.4, "LDA": 1.1, "methods_agree_on_the_sign": "no"}, "the permittivity between fields of ±1 MV/cm normal to the film": {"r²SCAN+rVV10": -6.0, "PBEsol": -6.0, "LDA": -7.0, "methods_agree_on_the_sign": "yes"}, "the gap, in eV": {"r²SCAN+rVV10": 0.01, "PBEsol": -0.02, "LDA": 0.01, "HSE06": 0.01, "dielectric-dependent hybrid": 0.02, "methods_agree_on_the_sign": "too close to tell"}}, "r²SCAN+rVV10_structure": {"cell_A": [[4.752, 4.557, 5.813], [4.496, 4.561, -5.969], [-4.666, 4.478, -5.813]], "fractional_positions": {"Al": "0.1237 0.3663 0.9996; 0.3658 0.1238 0.9997", "Ti": "0.0090 0.0091 0.0000; 0.1211 0.8741 0.4965; 0.0013 0.4914 0.5103; 0.3705 0.6246 0.4966; 0.2462 0.2469 0.5000; 0.6243 0.3706 0.5035; 0.4903 0.0024 0.4883; 0.8740 0.1210 0.5034; 0.2703 0.7617 0.9996; 0.6316 0.9166 0.0005; 0.4735 0.4721 0.0013; 0.9175 0.6312 0.0005; 0.7614 0.2710 0.9996; 0.7464 0.7467 0.4998", "O": "0.0968 0.0942 0.5031; 0.2234 0.2745 0.6991; 0.4739 0.0204 0.7019; 0.0174 0.4715 0.2972; 0.1182 0.5873 0.0028; 0.2713 0.2211 0.3005; 0.1483 0.1511 0.9969; 0.3389 0.3357 0.0033; 0.5903 0.1153 0.0030; 0.0257 0.9654 0.8063; 0.2897 0.7214 0.8069; 0.1497 0.6505 0.4988; 0.3426 0.8483 0.4944; 0.5280 0.4830 0.8069; 0.2228 0.7745 0.1936; 0.3987 0.4011 0.4976; 0.5969 0.5940 0.5029; 0.7715 0.2197 0.8063; 0.4850 0.5302 0.1939; 0.6476 0.1525 0.4947; 0.8508 0.3397 0.5114; 0.7248 0.2916 0.1938; 0.9687 0.0290 0.1936; 0.7232 0.7719 0.7017; 0.9740 0.5241 0.6990; 0.5212 0.9711 0.3004; 0.4028 0.9118 0.9969; 0.7687 0.7203 0.2973; 0.8422 0.8394 0.0030; 0.9089 0.4059 0.9966; 0.8989 0.9011 0.4970"}}, "notes_on_the_results": {"doubts": ["In r²SCAN+rVV10 a vibration that carries a dipole is so soft that the static permittivity normal to the film is uncertain by more than 20%.", "The dopants have one of several orientations to the film, the same at every strain. In the stress-free cell, PBEsol's permittivity is 254 normal to this plane, and 218 to 254 over the planes that are equivalent without dopants or distortions.", "In PBEsol a field of 1 MV/cm seems to switch the cell to another polarisation or form, which may even lie slightly lower, so the permittivity between the fields includes that jump, and may not be reversible.", "In r²SCAN+rVV10, PBEsol and the LDA the cell is polar, so its permittivity may be a frozen ferroelectric's, and far from that at room temperature."]}, "run_times": ["a search with the learned potential PET-MAD, 3 runs (12 to 47 atoms): 31 to 302 s each on 16 vCPUs (AMD EPYC).", "a search with the learned potential PET-MAD (47 atoms): 489 s on 32 vCPUs (AMD EPYC).", "PBEsol relaxation in VASP, 8 runs (47 atoms): 439 to 1,021 s each on 32 vCPUs (AMD EPYC, Intel Xeon).", "PBEsol forces on displaced atoms in VASP, 36 runs (47 atoms): 895 to 2,629 s each on 32 vCPUs (AMD EPYC, Intel Xeon).", "PBEsol relaxation in VASP (12 atoms): 276 s on 16 vCPUs (AMD EPYC).", "r²SCAN+rVV10 relaxation in VASP, 4 runs (47 atoms): 1,306 to 1,825 s each on 32 vCPUs (AMD EPYC, Intel Xeon).", "PBEsol permittivity and Born charges by perturbation theory in VASP, 3 runs (47 atoms): 1,745 to 4,740 s each on 32 vCPUs (AMD EPYC, Intel Xeon).", "r²SCAN+rVV10 forces on displaced atoms in VASP, 16 runs (47 atoms): 714 to 1,773 s each on 32 vCPUs (AMD EPYC, Intel Xeon).", "r²SCAN+rVV10 relaxation in VASP (12 atoms): 988 s on 16 vCPUs (AMD EPYC).", "r²SCAN+rVV10 relaxation under constant forces in VASP, 5 runs (47 atoms): 993 to 2,483 s each on 32 vCPUs (AMD EPYC, Intel Xeon).", "r²SCAN+rVV10 levels on a fine mesh in VASP (47 atoms): 1,167 s on 32 vCPUs (AMD EPYC).", "PBEsol relaxation under constant forces in VASP, 3 runs (47 atoms): 885 to 1,266 s each on 32 vCPUs (AMD EPYC).", "PBEsol levels on a fine mesh in VASP, 3 runs (47 atoms): 510 to 923 s each on 32 vCPUs (AMD EPYC).", "LDA relaxation in VASP, 2 runs (47 atoms): 772 to 993 s each on 32 vCPUs (AMD EPYC).", "LDA forces on displaced atoms in VASP, 7 runs (47 atoms): 435 to 1,455 s each on 32 vCPUs (AMD EPYC).", "LDA relaxation in VASP (12 atoms): 507 s on 16 vCPUs (AMD EPYC).", "LDA permittivity and Born charges by perturbation theory in VASP (47 atoms): 1,477 s on 32 vCPUs (AMD EPYC).", "LDA relaxation under constant forces in VASP, 2 runs (47 atoms): 491 to 801 s each on 32 vCPUs (Intel Xeon).", "LDA levels on a fine mesh in VASP (47 atoms): 434 s on 32 vCPUs (Intel Xeon).", "HSE06 single point in VASP, 2 runs (47 atoms): 1,633 to 2,231 s each on 32 vCPUs (AMD EPYC).", "dielectric-dependent hybrid single point in VASP (47 atoms): 1,501 s on 32 vCPUs (AMD EPYC)."]}